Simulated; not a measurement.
{"formula": "Cr2VS4", "space_group": "C2/m", "property": "magnetic ordering temperature, exchange couplings and magnons", "method": {"name": "r²SCAN linear response, with a classical Monte Carlo", "program": "The DFT code and UppASD 6.0.2"}, "notes": ["The spins are turned slightly, with all the electrons free to relax, and the energy is mapped on E = −Σ J e·e over pairs of unit vectors, so a positive J favours parallel spins.", "The magnons are from linear spin-wave theory without anisotropy.", "The Curie–Weiss temperature is much rougher than an ordering temperature, and can have the wrong sign where couplings compete.", "A coupling's neighbours are the number of such pairs that an atom of its first site has, on average.", "The remaining notes are on the crystal's structure and ground state.", "r²SCAN can choose the wrong magnetic order, or give one to a crystal that really has none."], "caution": "Some of these results are doubtful; see the notes after them.", "values": {"neel_temperature_K": 181, "mean_field_temperature_K": 484, "curie_weiss_temperature_K": -43, "model_keeps_the_order": true, "magnon_bandwidth_meV": 142, "fastest_magnon_speed_km_per_s": 18, "slowest_magnon_speed_km_per_s": 9.3, "mean_spins_with_what_they_induce_μB": {"Cr": 2.8, "V": 2.52}, "chief_couplings": [{"pair": "Cr–V", "distance_Å": 2.92, "neighbours": 1, "spins": "opposed", "J_meV": -36.6}, {"pair": "Cr–V", "distance_Å": 4.39, "neighbours": 2, "spins": "half opposed", "J_meV": 6.3}, {"pair": "Cr–V", "distance_Å": 4.49, "neighbours": 4, "spins": "25% opposed", "J_meV": {"from": 4.7, "to": 7.1}}, {"pair": "Cr–Cr", "distance_Å": 3.31, "neighbours": 1, "spins": "parallel", "J_meV": 7.9}, {"pair": "Cr–Cr", "distance_Å": 3.31, "neighbours": 1, "spins": "opposed", "J_meV": -5.8}, {"pair": "Cr–Cr", "distance_Å": 3.42, "neighbours": 2, "spins": "opposed", "J_meV": -1.9}, {"pair": "Cr–Cr", "distance_Å": 3.64, "neighbours": 1, "spins": "parallel", "J_meV": 5.5}, {"pair": "Cr–Cr", "distance_Å": 3.64, "neighbours": 1, "spins": "opposed", "J_meV": 4.1}, {"pair": "Cr–Cr", "distance_Å": 5.85, "neighbours": 1, "spins": "parallel", "J_meV": 7.6}, {"pair": "Cr–Cr", "distance_Å": 5.85, "neighbours": 2, "spins": "half opposed", "J_meV": 0.6}, {"pair": "V–V", "distance_Å": 3.42, "neighbours": 2, "spins": "opposed", "J_meV": -38.4}]}, "structure": {"cell": {"a": 12.825, "b": 3.415, "c": 6.045, "beta": 117.54}, "sites": [["Cr", "4i", 0.2569, 0, 0.2724], ["V", "2a", 0, 0, 0], ["S", "4i", 0.128, 0, 0.4556], ["S", "4i", 0.3661, 0, 0.0309]], "relaxed_in": "r²SCAN", "starting_structure": "a calculated one from the Alexandria database"}, "ground_state": {"method": "r²SCAN", "program": "dft", "energy_above_hull_meV_per_atom": 0, "magnetic_order": "antiferromagnetic"}, "notes_on_the_results": {"notes": ["With all its spins parallel, the crystal lies 158 meV per spin above this order in r²SCAN, which is far more than in the model. So its spins don't follow the model, and none of these values can be relied on.", "In this calculation it is an insulator.", "All of one atom's couplings add up to: Cr +80.3, V +183 meV. In such a sum each counts as positive where it favours this order. The model fades them out between 7 and 14 Å, and each sum is of the faded ones, though the chief couplings are given whole. Pairs that the crystal's symmetry relates have different couplings in this order, which no Heisenberg model on a rigid lattice would give. One cause may be that the order strains the cell, so that the pairs' lengths differ from those listed by up to 0.04 Å. The couplings are therefore averaged for all but the magnons, and then add up to: Cr +65.0, V +179 meV. In the model, parallel spins lie 59 meV per spin above this order, with the structure held.", "In the model this order is stable against every small turn, so no spiral, canting or other order lies lower.", "The response is on a k-mesh of 140 points, with a smearing of 0.05 eV.", "With the same couplings, quantum spins that all had one S would have mean-field and Curie–Weiss temperatures (S + 1)/S times as large as these classical ones. But the model's moments differ in size, and if the real spins do too, no such factor holds.", "For Cr, Mn, Fe and Ni, r²SCAN's couplings are usually too strong (judging by Alaei et al., arXiv:2504.15764). Classical spins order too low, which partly hides that in the temperature.", "The remaining notes are on the crystal's structure and ground state.", "Learned potentials relaxed some other structures of this formula and put them higher, and DFT didn't calculate them, so one may still be lower.", "In its magnetic order, a distortion strains the crystal by up to 0.3% and shifts atoms by up to 0.04 Å, which is averaged out in the structure that is given.", "Without a U, the gap in r²SCAN of a compound with moments on an open d shell can be several times too narrow."]}, "run_times": {"this_property": ["r²SCAN single point (14 atoms, 64 k-points, spin-polarised, light settings): 8 s on 16 vCPUs (AMD EPYC).", "r²SCAN single point with exchange couplings (14 atoms, 140 k-points, spin-polarised): 2.9 min on 16 vCPUs (Intel Xeon).", "UppASD, classical Heisenberg Monte Carlo temperature scan with the model's ground state and spin waves (6 spins and 898 couplings per cell, supercells of some thousands of spins): 3.0 min on 2 vCPUs (AMD EPYC).", "Together these used 55 vCPU-minutes."]}}